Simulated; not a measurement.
{"formula": "BaPd3", "space_group": "R-3m", "property": "Bader charges", "method": {"name": "r²SCAN, with Bader's analysis of the density", "program": "our DFT code", "known_error": "In our tests on over 100 crystals, our DFT code's and VASP's mean charges of an element differed by 0.01 e in the median, and by about 0.3 e at most, in perchlorates, where our DFT code's match a calculation with all the electrons."}, "notes": ["Sites are numbered by element in the order of the structure's list, and are given only where an element's atoms differ by 0.05 e or more.", "A Bader charge is not an oxidation state: in a salt it's usually smaller, and in an alloy it also counts how the atoms share the space.", "Our own script averages the atoms' charges, and gives any maximum of the density on a bond between two like atoms of a non-metal or metalloid to those atoms.", "Electrons between the atoms, as in an electride, count as an atom's unless the density has a maximum there."], "caution": "The crystal's structure or ground state is in some doubt; see the notes after the results.", "values": {"mean_charges_e": {"Ba": 1.22, "Pd": -0.41}, "charges_of_unlike_sites_e": {"Ba1": 1.29, "Ba2": 1.18, "Pd1": -0.53, "Pd2": -0.27, "Pd3": -0.43}, "mean_basin_volumes_Å3": {"Ba": 23.2, "Pd": 19.4}}, "structure": {"cell": {"a": 5.586, "c": 27.155}, "sites": [["Ba", "3a", 0, 0, 0], ["Ba", "6c", 0, 0, 0.1393], ["Pd", "3b", 0, 0, 0.5], ["Pd", "6c", 0, 0, 0.3323], ["Pd", "18h", 0.1665, 0.8335, 0.2514]], "relaxed_in": "r²SCAN", "starting_structure": "a calculated one from the Open Quantum Materials Database"}, "ground_state": {"method": "r²SCAN", "program": "our DFT code", "energy_above_hull_meV_per_atom": 0, "magnetic_order": "ferromagnetic", "kind_of_order_is_decided_in_this_method": false}, "notes_on_the_results": {"notes": ["The remaining notes are on the crystal's structure and ground state.", "The magnetic order is undecided, since the lowest states are too close to rank with confidence. DFT often gives a metal weak moments that the real one lacks, so this one's may not be real."]}, "run_times": {"this_property": ["Our DFT code, r²SCAN single point with Bader charges (12 atoms, 392 k-points, spin-polarised): 39 s on 16 vCPUs (AMD EPYC)."]}}